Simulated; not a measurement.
{"formula": "Sr3Fe2N4", "space_group": "Pnna", "property": "magnetic ordering temperature, exchange couplings and magnons", "method": {"name": "r²SCAN linear response, with a classical Monte Carlo", "program": "The DFT code and UppASD 6.0.2"}, "notes": ["The spins are turned slightly, with all the electrons free to relax, and the energy is mapped on E = −Σ J e·e over pairs of unit vectors, so a positive J favours parallel spins.", "The Curie–Weiss temperature is much rougher than an ordering temperature, and can have the wrong sign where couplings compete.", "A coupling's neighbours are the number of such pairs that an atom of its first site has, on average.", "With the same couplings, quantum spins S would have mean-field and Curie–Weiss temperatures (S + 1)/S times as large as these classical ones.", "An element's sites are numbered as they come in the structure.", "The remaining notes are on the crystal's structure and ground state.", "r²SCAN can choose the wrong magnetic order, or give one to a crystal that really has none."], "caution": "Some of these results are doubtful; see the notes after them.", "values": {"neel_temperature_K": null, "mean_field_temperature_K": 1950, "curie_weiss_temperature_K": -2200, "model_keeps_the_order": true, "magnon_bandwidth_meV": 243, "fastest_magnon_speed_km_per_s": 75, "mean_spins_with_what_they_induce_μB": {"Fe1": 4.05, "Fe2": 4.05}, "chief_couplings": [{"pair": "Fe1–Fe2", "distance_Å": 2.52, "neighbours": 2, "spins": "opposed", "J_meV": -263.9}, {"pair": "Fe1–Fe1", "distance_Å": 4.92, "neighbours": 2, "spins": "parallel", "J_meV": -11.1}, {"pair": "Fe1–Fe1", "distance_Å": 5.96, "neighbours": 2, "spins": "opposed", "J_meV": -3.1}, {"pair": "Fe1–Fe1", "distance_Å": 5.96, "neighbours": 2, "spins": "half opposed", "J_meV": -1.6}, {"pair": "Fe2–Fe2", "distance_Å": 5.03, "neighbours": 2, "spins": "parallel", "J_meV": -16.1}]}, "structure": {"cell": {"a": 5.958, "b": 9.823, "c": 9.573}, "sites": [["Sr", "4c", 0.25, 0, 0.0985], ["Sr", "8e", 0.1145, 0.1553, 0.4182], ["Fe", "4c", 0.25, 0, 0.7692], ["Fe", "4d", 0.6608, 0.25, 0.25], ["N", "8e", 0.0081, 0.0924, 0.6683], ["N", "8e", 0.1354, 0.647, 0.6222]], "relaxed_in": "r²SCAN", "starting_structure": "a calculated one from the Materials Project"}, "ground_state": {"method": "r²SCAN", "program": "dft", "energy_above_hull_meV_per_atom": 5, "magnetic_order": "antiferromagnetic"}, "notes_on_the_results": {"notes": ["In this calculation it is an insulator.", "All of one atom's couplings add up to: Fe1 +512, Fe2 +497 meV. In such a sum each counts as positive where it favours this order. The model fades them out between 7 and 14 Å, and each sum is of the faded ones, though the chief couplings are given whole. In the model, parallel spins lie 537 meV per spin above this order, with the structure held.", "This order isn't quite stable in the model, but cooling it in UppASD finds nothing that is lower by a thousandth of its energy.", "In a classical Monte Carlo (UppASD) it orders at 114 K, against 1950 K in mean field. Its couplings of over a twentieth of the strongest join the spins only into chains. The Monte Carlo's figure then rests on what little holds the order together, and on the shape of the sample that was simulated, so it isn't given as a value. Whether and where the real crystal orders would also depend on quantum fluctuations and on the anisotropy, which is left out.", "The magnons are from linear spin-wave theory without anisotropy. The long waves' speed in the slowest direction couldn't be settled.", "The response is on a k-mesh of 27 points, with a smearing of 0.05 eV.", "For Cr, Mn, Fe and Ni, r²SCAN's couplings are usually too strong (judging by Alaei et al., arXiv:2504.15764). Classical spins order too low, which partly hides that in the temperature.", "The remaining notes are on the crystal's structure and ground state.", "Without a U, the gap in r²SCAN of a compound with moments on an open d shell can be several times too narrow."]}, "run_times": {"this_property": ["r²SCAN single point (72 atoms, 16 k-points, spin-polarised, light settings): 41 s on 16 vCPUs (Intel Xeon).", "r²SCAN single point with exchange couplings (72 atoms, 3×3×3 k-mesh, spin-polarised): 2.2 min on 60 vCPUs (Intel Xeon).", "UppASD, classical Heisenberg Monte Carlo temperature scan with the model's ground state and spin waves (16 spins and 1,308 couplings per cell, supercells of some thousands of spins): 9.1 min on 2 vCPUs (AMD EPYC).", "Together these used 2.7 vCPU-hours."]}}